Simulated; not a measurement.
{"material": "amorphous P₅Se₉₅", "family": "selector and phase-change alloys", "design": {"base": "Se", "second": "P", "second_percent": 5, "third": null, "third_percent": 0, "fourth": null, "fourth_percent": 0}, "nominal_atomic_percent": {"P": 5.0, "Se": 95.0}, "method": "One cell of this glass, which learned potentials quenched from the melt and DFT then relaxed. One cell's values scatter about the glass's. The melts were cooled under a load, which was chosen to bring six trial glasses near their measured densities. So fast a quench leaves more disorder than a real glass has, and the composition may really crystallise or unmix. VASP then calculated the cells in r²SCAN+rVV10 at one k-point, without spin. A cell counts as relaxed if no force is over 0.15 eV/Å. A learned potential proposes how the ions follow a strain or a field, and directions in which it slides are pinned. That can leave one cell's modulus a fifth too high. The moduli are Voigt's averages, an upper bound. Neighbours are counted within 0.4 Å of the sum of their covalent radii but not across four-membered rings, and their means are over the atoms. The mean bond length averages each kind of bond's median. The formation energy is from the elements' crystals and molecules, whose runs had their own cutoff and k-meshes, with no correction. The electrons' responses are plain r²SCAN's. The spectrum is of independent electrons on a finer mesh, with the empty bands raised by HSE06's shift. Tauc's line is fitted where α is 100,000 to 400,000 per cm. The index is at 1550 nm, from that spectrum alone. The index leaves out the defects' absorption, below the Tauc gap or under 0.25 eV in r²SCAN. A nearly gapless cell's index can be a fifth from the others'.", "check_against_measurements": {"summary": "Against measurements on chalcogenide films and glasses, this method's mean error, and its root-mean-square error in a change, were: density 3% low and 4% (32 cases, and 1 with no value); Young's modulus 14% low and 20% (32 cases); index 7% high and 11% (18 cases); dielectric constant κ 4% high and 24% (8 cases, and 2 with no value); Tauc gap 22% low and 29% (27 cases). Over amorphous materials of all sorts, they were 1% high and 2% for 50 bond lengths, and 1% high and 13% for 53 coordination numbers. Between like materials the Tauc gap did no better than predicting no change. There were too few cases to judge dielectric constant κ. No formation energy or thermal conductivity was compared.", "properties": {"density": {"bar": "met", "least_change_taken_as_resolved": "10%"}, "Young's modulus": {"bar": "missed, with an error in a change of 20%, against a bar of 13% and 44% for predicting no change", "least_change_taken_as_resolved": "22%"}, "refractive index": {"bar": "missed, with an error in a change of 11%, against a bar of 3.5% and 22% for predicting no change", "least_change_taken_as_resolved": "13%"}, "mean bond length": {"bar": "missed, with an error in a change of 2.7% among films, against a bar of 2% and 22% for predicting no change", "least_change_taken_as_resolved": "4%"}, "mean coordination number": {"bar": "missed, with an error in a change of 13% (15% among films), against a bar of 10% and 69% for predicting no change", "least_change_taken_as_resolved": "17%"}}, "failed": {"Tauc gap, between like materials": "an error in a change of 29%, against a bar of 9% and 24% for predicting no change"}}, "atoms_in_the_cell": {"P": 6, "Se": 95}, "density_g_per_cm3": 4.21, "youngs_modulus_gpa": 15.151, "mean_coordination": 2.059, "mean_bond_length_angstrom": 2.341, "formation_energy_ev_per_atom": 0.076, "bulk_modulus_gpa": 11.321, "shear_modulus_gpa": 5.932, "failures": [], "structure_from_the_learned_potential": {"cubic_cell_side_angstrom": 14.578, "positions_angstrom": {"P": [[0.455, 9.076, 8.028], [7.168, 9.876, 7.475], [2.456, 2.613, 6.777], [10.709, 11.285, 9.164], [11.563, 10.097, 12.193], [1.438, 2.073, 13.414]], "Se": [[13.331, 3.236, 1.965], [7.445, 3.42, 9.285], [1.56, 2.447, 8.669], [12.511, 12.124, 12.33], [3.951, 6.099, 10.45], [12.826, 8.601, 10.964], [5.461, 12.337, 0.253], [10.708, 1.885, 9.308], [4.293, 7.849, 11.985], [10.297, 9.191, 3.808], [3.987, 4.286, 6.827], [11.617, 6.739, 11.701], [6.555, 12.572, 4.575], [5.875, 11.685, 7.371], [4.418, 4.33, 4.52], [1.393, 7.718, 13.568], [12.078, 13.792, 6.238], [12.622, 5.926, 13.661], [13.46, 10.468, 5.199], [8.254, 5.904, 5.585], [5.802, 10.621, 3.482], [3.039, 7.227, 2.174], [4.321, 1.054, 2.748], [8.882, 10.741, 6.189], [4.083, 2.116, 0.685], [0.838, 10.754, 6.523], [7.821, 13.332, 12.192], [2.785, 3.093, 12.123], [0.876, 7.078, 1.164], [13.326, 5.528, 7.558], [12.899, 4.971, 3.916], [7.169, 0.595, 6.685], [7.466, 2.396, 5.242], [9.417, 13.177, 8.863], [6.845, 7.03, 1.883], [10.741, 1.043, 12.798], [7.322, 12.644, 9.798], [2.017, 7.471, 7.409], [10.643, 9.828, 7.414], [7.575, 5.658, 10.048], [14.515, 4.907, 12.737], [3.563, 10.642, 8.798], [1.14, 2.929, 4.958], [8.975, 10.408, 2.324], [14.147, 12.831, 2.51], [12.708, 0.694, 9.492], [1.733, 2.633, 1.007], [11.737, 7.952, 2.401], [5.082, 0.67, 7.828], [13.109, 6.829, 5.704], [14.271, 10.501, 3.025], [7.627, 3.399, 2.012], [10.728, 0.936, 3.264], [4.202, 10.457, 14.298], [6.006, 3.881, 12.639], [11.054, 5.51, 8.355], [1.034, 13.837, 11.301], [5.699, 13.842, 12.999], [7.243, 9.316, 13.426], [4.119, 12.026, 10.591], [10.963, 5.787, 2.883], [6.49, 6.448, 7.168], [13.622, 0.634, 7.338], [2.895, 8.478, 4.161], [13.908, 2.595, 12.85], [5.582, 2.707, 10.503], [9.107, 3.896, 6.257], [8.081, 4.806, 12.201], [9.663, 10.348, 10.953], [11.574, 12.437, 0.005], [3.416, 10.709, 3.68], [13.067, 1.325, 3.198], [12.824, 11.568, 9.409], [8.306, 7.642, 0.166], [10.409, 0.728, 5.605], [2.213, 4.855, 3.888], [6.476, 8.615, 11.339], [11.073, 9.395, 14.114], [3.505, 0.687, 6.099], [8.611, 1.323, 13.646], [12.066, 0.157, 14.542], [3.207, 13.577, 2.516], [1.231, 13.713, 3.878], [9.773, 12.63, 2.8], [5.926, 4.933, 1.33], [9.225, 3.306, 0.353], [1.404, 10.014, 9.83], [3.035, 14.077, 10.122], [0.7, 9.983, 13.319], [7.687, 13.696, 2.738], [1.967, 10.973, 0.403], [11.289, 4.03, 10.118], [1.497, 14.391, 13.537], [5.992, 8.451, 6.091], [1.857, 6.276, 9.42]]}}, "structure_relaxed_by_dft": {"cubic_cell_side_angstrom": 14.474, "positions_angstrom": {"P": [[0.408, 9.086, 7.959], [7.238, 9.936, 7.421], [2.443, 2.618, 6.971], [10.743, 11.248, 9.089], [11.582, 10.057, 12.08], [1.349, 2.044, 13.512]], "Se": [[12.89, 3.662, 1.92], [7.114, 3.712, 8.806], [1.597, 2.453, 8.875], [12.454, 12.131, 12.091], [3.837, 6.111, 10.48], [12.988, 8.598, 11.006], [5.643, 12.056, 0.55], [10.857, 2.017, 9.034], [4.051, 8.006, 11.884], [9.984, 9.054, 3.792], [3.924, 4.327, 6.916], [11.63, 6.743, 11.497], [6.522, 12.561, 4.557], [5.964, 11.776, 7.405], [4.285, 4.254, 4.6], [1.223, 7.644, 13.584], [12.255, 13.543, 6.239], [12.331, 5.91, 13.586], [13.209, 10.033, 4.922], [7.931, 5.981, 5.575], [5.685, 10.611, 3.45], [3.041, 7.18, 2.219], [4.175, 1.044, 3.004], [8.88, 10.877, 6.09], [4.015, 2.288, 1.005], [0.604, 10.644, 6.288], [7.882, 12.924, 12.317], [2.618, 2.96, 12.108], [0.827, 7.157, 1.336], [13.265, 5.607, 6.985], [11.701, 4.487, 3.836], [7.196, 0.581, 6.717], [7.402, 2.325, 5.193], [9.453, 13.144, 8.957], [7.28, 6.92, 1.465], [10.529, 1.145, 12.646], [7.336, 12.55, 9.842], [2.06, 7.554, 7.393], [10.668, 9.902, 7.257], [8.033, 5.505, 9.933], [14.365, 4.944, 12.937], [3.602, 10.801, 8.665], [1.026, 2.834, 5.18], [8.607, 10.219, 2.291], [13.97, 12.567, 2.357], [12.702, 0.682, 9.445], [1.723, 2.85, 1.132], [11.085, 7.62, 2.229], [5.158, 0.736, 7.952], [12.716, 6.506, 4.964], [14.15, 10.234, 2.79], [7.416, 3.268, 2.081], [11.054, 0.702, 3.109], [4.383, 10.169, 14.379], [6.357, 4.03, 12.387], [11.16, 5.685, 8.16], [1.135, 13.639, 11.496], [5.778, 13.524, 13.172], [7.339, 9.223, 13.046], [4.224, 11.898, 10.638], [9.887, 5.643, 2.622], [6.363, 6.577, 7.32], [13.822, 0.41, 7.382], [2.967, 8.364, 4.231], [13.657, 2.616, 13.199], [5.63, 2.794, 10.533], [8.909, 3.974, 6.143], [8.642, 4.239, 11.849], [9.721, 10.083, 10.747], [11.462, 12.414, 14.334], [3.307, 10.664, 3.884], [13.251, 1.531, 2.846], [12.887, 11.49, 9.321], [8.184, 7.154, 13.778], [10.75, 0.695, 5.442], [2.052, 4.68, 4.022], [6.08, 8.929, 11.082], [11.007, 9.435, 14.001], [3.505, 0.705, 6.271], [8.455, 0.994, 13.669], [11.998, 0.235, 14.277], [3.151, 13.458, 2.602], [1.071, 13.511, 3.829], [9.55, 12.41, 2.521], [5.907, 4.996, 1.344], [9.105, 2.97, 0.544], [1.326, 10.261, 9.634], [3.162, 14.006, 10.404], [0.868, 10.009, 13.228], [7.573, 13.677, 2.67], [2.158, 10.881, 0.437], [11.655, 4.126, 9.809], [1.479, 14.258, 13.747], [5.978, 8.563, 6.089], [1.794, 6.297, 9.382]]}}, "run_times": ["melt and quench on a learned NEP in LAMMPS, and an anneal on PET-MAD-S 1.6, 6 runs (97 to 101 atoms): 1,385 to 1,611 s each on 4 vCPUs (AMD EPYC).", "r²SCAN+rVV10 relaxation in VASP, 6 runs (97 to 101 atoms): 690 to 3,545 s each on 16 vCPUs (AMD EPYC).", "r²SCAN response to a field in VASP, 4 runs (97 to 101 atoms): 1,342 to 4,060 s each on 16 vCPUs (AMD EPYC, Intel Xeon).", "r²SCAN+rVV10 force constants in VASP, 4 runs (97 to 101 atoms): 524 to 900 s each on 16 vCPUs (AMD EPYC, Intel Xeon).", "r²SCAN+rVV10 elastic constants in VASP, 6 runs (97 to 101 atoms): 847 to 2,192 s each on 16 vCPUs (AMD EPYC, Intel Xeon).", "HSE06 levels in VASP, 4 runs (97 to 101 atoms): 195 to 367 s each on 16 vCPUs (AMD EPYC).", "r²SCAN optical spectrum in VASP, 4 runs (97 to 101 atoms): 494 to 1,038 s each on 16 vCPUs (AMD EPYC)."]}